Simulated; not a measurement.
{"material": "amorphous Si₀.₆Lu₀.₄O₁.₈ on 4H-SiC", "family": "amorphous insulators on GaN and silicon carbide", "design": {"channel": "4H-SiC", "host": "Si", "guest": "Lu", "share": 0.4, "nitrogen": 0}, "what": "band alignment of amorphous Si₀.₆Lu₀.₄O₁.₈ on 4H-SiC(0001)", "method": "The line-up is the mean of 10 stacks in r²SCAN, and the insulator's edges are the median of 6 vibrating cells in dielectric-dependent PBE0. All were quenched with the learned potential PET-MAD. The channel's edges are HSE06's, with spin–orbit coupling. The code is our DFT code, but for the channel's lattice and spin–orbit shift and the permittivity, which are VASP's. The interfaces are abrupt, with no interlayer. A stack has a gap if r²SCAN gives it over 0.3 eV at its one k-point. The others are averaged in, and the barriers are unsound if they are the majority. The optical permittivity is from r²SCAN in VASP.", "check_against_measurements": {"summary": "Barriers for holes were compared with 18 photoemission values from three groups, mostly of simple oxides on GaN. A change of insulator within one group's values was 0.63 eV off, against 1.03 eV for predicting no change, but among the metal oxides alone it was hardly better than predicting no change. Barriers for electrons failed the same check (1.6 eV off, no better than no change), and oxynitrides, the interface's own dipole and the other properties are unchecked.", "properties": {"barrier for holes": {"bar": "missed, with an error in a change of 0.63 eV, where 0.5 was allowed and predicting no change gives 1.03", "least_change_taken_as_resolved": "0.65 eV"}}, "failed": {"barrier for electrons": "an error in a change of 1.63 eV, against a bar of 0.50 and 1.60 for predicting no change"}}, "caveats": ["The hybrid's gaps of these glasses can miss those of real films by about 2 eV either way. Silica's is 9.9 eV against a measured 8.9 (Afanas'ev and Stesmans, 2000), and MgO's barriers on GaN are 2.3 eV for holes and 0.1 for electrons, against a measured 1.2 and 2.8 (Supardan and colleagues, 2019)."], "caution": "Some of these results are doubtful; see the notes after them.", "against_photoemission": "This very pair wasn't compared. In the check's SiO₂ on 4H-SiC, the insulator's conduction edge over the channel's valence edge is 0.13 eV above one group's measured value, and the barrier for holes is 0.88 eV above one group's measured value. This design may miss by another amount.", "percent_of_stacks_with_a_gap": 100.0, "channel_gap_ev": 3.137, "values": {"electron_barrier_ev": 1.597, "hole_barrier_ev": 2.798, "insulator_gap_ev": 7.532, "density_g_cm3": 4.801, "optical_permittivity": 2.658}, "standard_errors_of_sampling": {"electron_barrier_ev": 0.143, "hole_barrier_ev": 0.152, "insulator_gap_ev": 0.101, "density_g_cm3": 0.045, "optical_permittivity": 0.017}, "definitions": "The barrier for holes is the channel's valence edge less the insulator's, and that for electrons is the insulator's conduction edge less the channel's. By our own rule, the glass's valence edge passes over one filled level for every 20 anions, which in oxides usually puts it 0.2 to 0.7 eV under the highest, and with nitrogen can put it further. Its conduction edge passes over up to as many empty levels that are spread over fewer than ten atoms.", "notes_on_the_results": {"known_limit": "Against 12 measured cases on GaN and SiC, ten of this method's conduction edges were within about 0.8 eV, as often high as low. MgO's was about 3 eV too low, and that of an oxide of Al and Ti 1.5 eV too high. So a change in the barrier for electrons between insulators was no better than predicting none. "}, "run_times": ["r²SCAN and HSE06 on the channel's crystal in our DFT code (8 atoms): 8 s on 16 vCPUs (Intel Xeon).", "melt, quench and vibrations of the glass with PET-MAD, 6 runs (112 atoms): 2,171 to 2,714 s each on 4 vCPUs (AMD EPYC).", "r²SCAN relaxation of the glass in our DFT code, 6 runs (112 atoms): 118 to 541 s each on 16 vCPUs (AMD EPYC, Intel Xeon).", "levels of the glass in our DFT code, once with HSE06 and twice with dielectric-dependent PBE0, 6 runs (112 atoms): 405 to 1,145 s each on 16 vCPUs (AMD EPYC, Intel Xeon).", "melt and quench of the insulator on the channel with PET-MAD, 10 runs (278 atoms): 935 to 1,699 s each on 16 vCPUs (AMD EPYC, Intel Xeon).", "r²SCAN relaxation of the stack in our DFT code, 10 runs (374 atoms): 175 to 424 s each on 16 vCPUs (AMD EPYC, Intel Xeon)."]}